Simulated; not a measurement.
{"formula": "YRhZn3", "space_group": "P2_1/m", "property": "Bader charges", "method": {"name": "r²SCAN, with Bader's analysis of the density", "program": "our DFT code", "known_error": "In our tests on over 100 crystals, our DFT code's and VASP's mean charges of an element differed by 0.01 e in the median, and by about 0.3 e at most, in perchlorates, where our DFT code's match a calculation with all the electrons."}, "notes": ["Sites are numbered by element in the order of the structure's list, and are given only where an element's atoms differ by 0.05 e or more.", "A Bader charge is not an oxidation state: in a salt it's usually smaller, and in an alloy it also counts how the atoms share the space.", "Our own script averages the atoms' charges, and gives any maximum of the density on a bond between two like atoms of a non-metal or metalloid to those atoms.", "Electrons between the atoms, as in an electride, count as an atom's unless the density has a maximum there."], "values": {"mean_charges_e": {"Y": 1.68, "Rh": -1.13, "Zn": -0.18}, "charges_of_unlike_sites_e": {"Zn1": -0.38, "Zn2": -0.09}, "mean_basin_volumes_Å3": {"Y": 15.2, "Rh": 21.6, "Zn": 15.9}}, "structure": {"cell": {"a": 5.356, "b": 5.32, "c": 5.941, "beta": 92.69}, "sites": [["Y", "2e", 0.1446, 0.25, 0.1835], ["Rh", "2e", 0.9088, 0.25, 0.639], ["Zn", "2e", 0.6228, 0.25, 0.9555], ["Zn", "4f", 0.3346, 0.0098, 0.6639]], "relaxed_in": "r²SCAN", "starting_structure": "a calculated one from the Alexandria database"}, "ground_state": {"method": "r²SCAN", "program": "our DFT code", "energy_above_hull_meV_per_atom": 55, "magnetic_order": "none"}, "run_times": {"this_property": ["Our DFT code, r²SCAN single point with Bader charges (10 atoms, 504 k-points): 19 s on 16 vCPUs (AMD EPYC)."]}}